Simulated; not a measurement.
{"subject": "A step of wet etching: the Si–O bond of Si(OH)–O at a bridgehead of the cage Si(OSiH₂O)₃SiH, attacked in water by H₃O⁺ (hydrolysis), with 3 further water molecules", "context": "The cluster is a free molecule that stands for one site of SiO₂, with no lattice to hold it. The etchant is met in acid baths. Clusters and etchants are crossed systematically, so this needn't be a workable etch, and one step's rate isn't a film's etch rate.", "cluster_smiles": "O[Si:1]12O[SiH2]O[SiH](O[SiH2]O1)O[SiH2][O:2]2", "etchant_smiles": "[OH3+:3]", "numbered_atoms": "1 is the centre, 2 leaves it, and 3 or an atom like it attacks. Protons on N, O, S and halogens are free to move, so the names are of the starting forms.", "total_charge": 1, "method": {"search": "A learned potential (OrbMol-v2), with a correction for the solvent that we fitted to DFT, searched at random for the complexes, intermediates and saddles, with protons passing directly or by way of the other molecules. It kept only paths on which the named etchant breaks the named bond, though a water may bind the centre too, and which leave the cluster's other bonds whole. So an attack by another of the molecules, on another bond or on a capping group may be faster. Most of that search ran on a quicker network that we taught to copy the potential, which then refined the lowest. All structures are closed shells, so no path by way of radicals, or of the solid's own electrons and holes, was searched.", "structures_and_vibrations": "B3LYP-D4 in PySCF, in a C-PCM continuum of water with SMD's radii (but at least 2 Å for metals), then converged the lowest candidates, followed each saddle downhill to both its ends by relaxations in short steps, and gave the vibrations, by differences of its forces. Its basis is def2-SVP on H to F, and def2-TZVP on heavier atoms without the main groups' f functions, with diffuse functions on N, chalcogens and halogens. Every structure, vibration and energy here is from DFT or beyond. ", "energies": "Final energies are single points by PySCF, in the def2-TZVPD basis with density fitting, in SMD's continuum of water at 25 °C, with SMD18's radii for Br and I and at least 2 Å for each metal. Elements past Kr have def2's scalar-relativistic core potentials, and there is no other relativity, no spin–orbit coupling and no counterpoise correction. The second continuum is C-PCM, with 1.2 times the van der Waals radii (1.32 Å for H, and at least 2.4 Å for metals) and no surface tensions. The values in a vacuum are on the same structures. There most ions with two or more negative charges don't bind their last electrons, which only the basis holds in. CCSD(T) is a composite estimate of its basis limit in a vacuum, with ωB97M-V's solvation energy added: Hartree–Fock in quadruple zeta, MP2's correlation extrapolated from triple and quadruple zeta (both by PySCF), and Psi4's DLPNO-CCSD(T) less its local MP2 in triple zeta, with its normal cut-offs, but for a tight one on pairs and looser ones on triples. The bases are jun-cc-pV(n+d)Z for H, B to F and Al to Cl, cc-pwCVnZ for the d block, and aug-cc-pwCVnZ less its highest diffuse shell for the heavier p block, with core potentials from Cu on. The d block's outer cores and the heavier p block's d shells are correlated, and other cores are frozen. On 14 small reactions of ours, the local approximation was 0.014 eV (0.6% of their mean size) from canonical CCSD(T) on average, and at most 0.04 eV (3%), and bound every complex a little too weakly.", "charges_and_bond_orders": "Charges, Wiberg's bond orders (both in intrinsic atomic orbitals) and frontier levels are ωB97M-V's in SMD. Atoms are numbered by their lines in that point's own structure, and angles are in degrees.", "free_energies": "A free energy adds to each method's energy the zero-point and thermal terms of a rigid rotor and harmonic oscillator, with Grimme's free-rotor entropy for soft modes, at 1 mol/L. Each state is the lowest arrangement that was found for it, with no symmetry number or entropy of conformers, so values are for one bond. Changes of conformer and of hydrogen bonds, the moves of protons away from an intermediate's centre or within the reactants' and products' complexes, and a metal's uptake of water are all taken to be fast.", "barriers_and_rates": "The barrier is the largest rise in free energy along the path, from the separate reactants, their complex, or any intermediate that is reached before that rise's top. B3LYP-D4, with estimated thermal terms, judges which minima off the path are so reached. But where such a minimum seemed deep enough to raise the barrier, and its way in lay within about 30 kJ/mol of that top, ωB97M-V at 25 °C settles it for all methods. Every method's barrier is along the path that is lowest by ωB97M-V, which needn't be its own lowest. Rates are Eyring's, with no tunnelling or recrossing. The continuum is that of pure water at 25 °C at every temperature, which is a rough stand-in for a hot or concentrated bath, and its own entropy is counted in the energy. Bringing molecules together costs a gas's entropy here, so a barrier from the separate reactants probably grows too fast with temperature, by roughly 15 kJ/mol in 100 K, and these rates give no reliable activation energy."}, "known_errors": "These calculations missed their check against measurements, in every method. On 31 measured rates of molecules in water, ωB97M-V's barriers are 13 kJ/mol (17%) off on average, which is over a hundredfold in rate. It orders 49 of 53 clearly different pairs of molecules' rates rightly, but its differences are about as far off as the measured ones are large. Against 19 etch rates of Si, Ge and their compounds, each taken as one site's barrier, it's 27 kJ/mol (30%) off, and orders only 16 of 21 clear pairs rightly, so it doesn't predict selectivities. Its 22 activation energies are 30 kJ/mol (51%) too low on average. No molecule tested an oxidation, fluoride's attack on Si, or any bond of Si or Ge but Si–O, and nothing tested HfO₂, ZrO₂, a low-k film or any III–V compound but AlN. For Si–O bonds, ωB97M-V's barriers are 13 kJ/mol (19%) too high on average for four methylsiloxanes with H₃O⁺ and OH⁻, but 30 (30%) too low against six etch rates of silica. H₃O⁺ has to stay beside the bond, and one of its own few waters attacks, so its barrier is probably higher than in a bath. Water's own path also runs in such a bath, so a barrier above water's doesn't mean that this etchant slows the step. In our own tests, three new searches in place of the one, with an earlier and less thorough way of following them up, moved 102 barriers by 4 kJ/mol (6%) on average, 13 of them by over 10, and by at most 26. Converging and vibrating the structures again in a triple-zeta basis on every atom moved 21 smaller cases' barriers by 1.2 kJ/mol (1.4%) on average, and by at most 4. The forces leave out the grid's response. Adding it, on a finer grid, moved 34 structures' free energies by 0.3 kJ/mol on average (0.4% of a typical barrier), and by at most 3.", "separate_reactants": {"about": "The zero of every level is the cluster alone at 1 mol/L, and the etchant together with its waters at 1 mol/L, each in the continuum.", "cluster": {"centre": "Si2", "centre's_charge": 1.95, "centre's_neighbours": [{"atoms": "Si2–O12", "group": "O(Si), which leaves", "length_ang": 1.628, "bond_order": 0.71, "charge": -1.02, "hydrogen_bonds_accepted": 0}, {"atoms": "Si2–O1", "group": "OH", "length_ang": 1.62, "bond_order": 0.79, "charge": -0.9, "hydrogen_bonds_accepted": 0, "angle_from_the_leaving_atom": 111}, {"atoms": "Si2–O3", "group": "O(Si)", "length_ang": 1.624, "bond_order": 0.72, "charge": -1.01, "hydrogen_bonds_accepted": 0, "angle_from_the_leaving_atom": 109}, {"atoms": "Si2–O9", "group": "O(Si)", "length_ang": 1.628, "bond_order": 0.71, "charge": -1.02, "hydrogen_bonds_accepted": 0, "angle_from_the_leaving_atom": 108}], "highest_filled_eV": -10.723, "lowest_empty_eV": 0.723, "imaginary_modes_counted_as_real_per_cm": ["5i"]}, "etchant_with_its_waters": {"molecules": "H₃O⁺ + 3 H₂O", "highest_filled_eV": -12.24, "imaginary_modes_counted_as_real_per_cm": ["30i"]}}, "mechanism": "associative: the centre takes a new group, and the bond breaks afterwards", "lowest_path_found": [{"point": "the reactants' complex", "molecules": "Si₅H₈O₇ + H₃O⁺ + 3 H₂O", "energy_without_thermal_terms_by_ωB97M-V_kJ_per_mol": -34.8, "centre": "Si2", "centre's_charge": 1.93, "centre's_neighbours": [{"atoms": "Si2–O12", "group": "O(Si), which leaves", "length_ang": 1.642, "bond_order": 0.69, "charge": -1.01, "hydrogen_bonds_accepted": 1}, {"atoms": "Si2–O1", "group": "OH", "length_ang": 1.603, "bond_order": 0.83, "charge": -0.91, "hydrogen_bonds_accepted": 0, "angle_from_the_leaving_atom": 112}, {"atoms": "Si2–O3", "group": "O(Si)", "length_ang": 1.621, "bond_order": 0.73, "charge": -1.01, "hydrogen_bonds_accepted": 0, "angle_from_the_leaving_atom": 109}, {"atoms": "Si2–O9", "group": "O(Si)", "length_ang": 1.645, "bond_order": 0.69, "charge": -1.01, "hydrogen_bonds_accepted": 1, "angle_from_the_leaving_atom": 106}]}, {"point": "saddle 1", "what": "Between the two ends of its descents, Si2–O14 forms and H26 moves from O16 to O13.", "unstable_mode_per_cm": "78i", "that_mode_mostly_changes": ["Si2–O14"], "free_energy_at_25_C_kJ_per_mol": {"ωB97M-V": 85.8, "PBE0-D3(BJ)": 87.2, "r²SCAN-D4": 83.6, "LC-ωPBE-D3(BJ)": 87.2}, "energy_without_thermal_terms_by_ωB97M-V_kJ_per_mol": 11.6, "centre": "Si2", "centre's_charge": 1.89, "centre's_neighbours": [{"atoms": "Si2–O12", "group": "O(Si), which leaves", "length_ang": 1.722, "bond_order": 0.58, "charge": -0.99, "hydrogen_bonds_accepted": 1}, {"atoms": "Si2–O1", "group": "OH", "length_ang": 1.648, "bond_order": 0.75, "charge": -0.85, "hydrogen_bonds_accepted": 1, "angle_from_the_leaving_atom": 95}, {"atoms": "Si2–O3", "group": "O(Si)", "length_ang": 1.638, "bond_order": 0.7, "charge": -1.01, "hydrogen_bonds_accepted": 0, "angle_from_the_leaving_atom": 98}, {"atoms": "Si2–O9", "group": "O(Si)", "length_ang": 1.637, "bond_order": 0.7, "charge": -1.0, "hydrogen_bonds_accepted": 0, "angle_from_the_leaving_atom": 97}, {"atoms": "Si2–O14", "group": "OH₂", "length_ang": 2.162, "bond_order": 0.27, "charge": -0.72, "hydrogen_bonds_accepted": 0, "angle_from_the_leaving_atom": 180}], "other_changing_bonds": [{"atoms": "O13–H26", "length_ang": 1.093, "bond_order": 0.54}, {"atoms": "O16–H26", "length_ang": 1.367, "bond_order": 0.29}], "other_imaginary_modes_counted_as_real_per_cm": ["16i"]}, {"point": "intermediate 1", "what": "an adduct", "molecules": "Si₅H₁₀O₈ + H₃O⁺ + 2 H₂O", "free_energy_at_25_C_kJ_per_mol": {"ωB97M-V": 81.4, "PBE0-D3(BJ)": 82.9, "r²SCAN-D4": 79.4, "LC-ωPBE-D3(BJ)": 82.2}, "energy_without_thermal_terms_by_ωB97M-V_kJ_per_mol": 1.9, "centre": "Si2", "centre's_charge": 1.88, "centre's_neighbours": [{"atoms": "Si2–O12", "group": "O(Si), which leaves", "length_ang": 1.654, "bond_order": 0.68, "charge": -1.01, "hydrogen_bonds_accepted": 0}, {"atoms": "Si2–O1", "group": "OH", "length_ang": 1.685, "bond_order": 0.67, "charge": -0.82, "hydrogen_bonds_accepted": 1, "angle_from_the_leaving_atom": 124}, {"atoms": "Si2–O3", "group": "O(Si)", "length_ang": 1.718, "bond_order": 0.59, "charge": -1.02, "hydrogen_bonds_accepted": 0, "angle_from_the_leaving_atom": 95}, {"atoms": "Si2–O9", "group": "O(Si)", "length_ang": 1.656, "bond_order": 0.67, "charge": -1.01, "hydrogen_bonds_accepted": 0, "angle_from_the_leaving_atom": 116}, {"atoms": "Si2–O14", "group": "OH₂", "length_ang": 1.932, "bond_order": 0.38, "charge": -0.7, "hydrogen_bonds_accepted": 0, "angle_from_the_leaving_atom": 84}]}, {"point": "saddle 2", "what": "Between the two ends of its descents, H25 moves from O16 to O12.", "unstable_mode_per_cm": "364i", "that_mode_mostly_changes": ["O16–H25", "O12–H25"], "free_energy_at_25_C_kJ_per_mol": {"ωB97M-V": 89.1, "PBE0-D3(BJ)": 89.2, "r²SCAN-D4": 85.7, "LC-ωPBE-D3(BJ)": 87.3}, "energy_without_thermal_terms_by_ωB97M-V_kJ_per_mol": 17.2, "centre": "Si2", "centre's_charge": 1.89, "centre's_neighbours": [{"atoms": "Si2–O12", "group": "OH(Si), which leaves", "length_ang": 1.864, "bond_order": 0.43, "charge": -0.89, "hydrogen_bonds_accepted": 0}, {"atoms": "Si2–O1", "group": "OH", "length_ang": 1.63, "bond_order": 0.8, "charge": -0.9, "hydrogen_bonds_accepted": 0, "angle_from_the_leaving_atom": 93}, {"atoms": "Si2–O3", "group": "O(Si)", "length_ang": 1.641, "bond_order": 0.68, "charge": -1.01, "hydrogen_bonds_accepted": 0, "angle_from_the_leaving_atom": 90}, {"atoms": "Si2–O9", "group": "O(Si)", "length_ang": 1.643, "bond_order": 0.69, "charge": -1.01, "hydrogen_bonds_accepted": 0, "angle_from_the_leaving_atom": 92}, {"atoms": "Si2–O14", "group": "OH₂", "length_ang": 1.899, "bond_order": 0.4, "charge": -0.69, "hydrogen_bonds_accepted": 0, "angle_from_the_leaving_atom": 178}], "other_changing_bonds": [{"atoms": "O12–H25", "length_ang": 1.158, "bond_order": 0.46}, {"atoms": "O16–H25", "length_ang": 1.263, "bond_order": 0.36}], "other_imaginary_modes_counted_as_real_per_cm": ["57i"]}, {"point": "intermediate 2", "what": "an adduct", "molecules": "Si₅H₁₁O₈⁺ + 3 H₂O", "free_energy_at_25_C_kJ_per_mol": {"ωB97M-V": 82.6, "PBE0-D3(BJ)": 84.4, "r²SCAN-D4": 83.2, "LC-ωPBE-D3(BJ)": 79.7}, "energy_without_thermal_terms_by_ωB97M-V_kJ_per_mol": 13.6, "centre": "Si2", "centre's_charge": 1.89, "centre's_neighbours": [{"atoms": "Si2–O12", "group": "OH(Si), which leaves", "length_ang": 1.93, "bond_order": 0.37, "charge": -0.84, "hydrogen_bonds_accepted": 0}, {"atoms": "Si2–O1", "group": "OH", "length_ang": 1.64, "bond_order": 0.77, "charge": -0.89, "hydrogen_bonds_accepted": 0, "angle_from_the_leaving_atom": 86}, {"atoms": "Si2–O3", "group": "O(Si)", "length_ang": 1.643, "bond_order": 0.68, "charge": -1.01, "hydrogen_bonds_accepted": 0, "angle_from_the_leaving_atom": 87}, {"atoms": "Si2–O9", "group": "O(Si)", "length_ang": 1.636, "bond_order": 0.7, "charge": -1.01, "hydrogen_bonds_accepted": 0, "angle_from_the_leaving_atom": 90}, {"atoms": "Si2–O16", "group": "OH₂", "length_ang": 1.823, "bond_order": 0.47, "charge": -0.71, "hydrogen_bonds_accepted": 0, "angle_from_the_leaving_atom": 178}], "imaginary_modes_counted_as_real_per_cm": ["84i"]}, {"point": "saddle 3", "what": "Between the two ends of its descents, Si2–O12 breaks and H32 moves from O16 to O14.", "unstable_mode_per_cm": "469i", "that_mode_mostly_changes": ["O14–H32", "O16–H32"], "free_energy_at_25_C_kJ_per_mol": {"ωB97M-V": 92.7, "PBE0-D3(BJ)": 91.4, "r²SCAN-D4": 88.0, "LC-ωPBE-D3(BJ)": 88.9}, "energy_without_thermal_terms_by_ωB97M-V_kJ_per_mol": 22.2, "centre": "Si2", "centre's_charge": 1.9, "centre's_neighbours": [{"atoms": "Si2–O12", "group": "OH(Si), which leaves", "length_ang": 1.992, "bond_order": 0.33, "charge": -0.84, "hydrogen_bonds_accepted": 0}, {"atoms": "Si2–O1", "group": "OH", "length_ang": 1.642, "bond_order": 0.77, "charge": -0.89, "hydrogen_bonds_accepted": 0, "angle_from_the_leaving_atom": 84}, {"atoms": "Si2–O3", "group": "O(Si)", "length_ang": 1.648, "bond_order": 0.68, "charge": -1.01, "hydrogen_bonds_accepted": 0, "angle_from_the_leaving_atom": 85}, {"atoms": "Si2–O9", "group": "O(Si)", "length_ang": 1.635, "bond_order": 0.7, "charge": -1.01, "hydrogen_bonds_accepted": 0, "angle_from_the_leaving_atom": 88}, {"atoms": "Si2–O16", "group": "OH₂", "length_ang": 1.78, "bond_order": 0.52, "charge": -0.77, "hydrogen_bonds_accepted": 0, "angle_from_the_leaving_atom": 179}], "other_changing_bonds": [{"atoms": "O14–H32", "length_ang": 1.212, "bond_order": 0.41}, {"atoms": "O16–H32", "length_ang": 1.199, "bond_order": 0.42}]}, {"point": "the products' complex", "molecules": "Si₅H₁₀O₈ + H₃O⁺ + 2 H₂O", "energy_without_thermal_terms_by_ωB97M-V_kJ_per_mol": -30.5, "centre": "Si2", "centre's_charge": 1.95, "centre's_neighbours": [{"atoms": "Si2–O12", "group": "OH(Si), which leaves", "length_ang": 3.798, "bond_order": 0, "charge": -0.87, "hydrogen_bonds_accepted": 1}, {"atoms": "Si2–O1", "group": "OH", "length_ang": 1.626, "bond_order": 0.78, "charge": -0.9, "hydrogen_bonds_accepted": 0}, {"atoms": "Si2–O3", "group": "O(Si)", "length_ang": 1.623, "bond_order": 0.72, "charge": -1.01, "hydrogen_bonds_accepted": 0}, {"atoms": "Si2–O9", "group": "O(Si)", "length_ang": 1.628, "bond_order": 0.72, "charge": -1.01, "hydrogen_bonds_accepted": 0}, {"atoms": "Si2–O14", "group": "OH", "length_ang": 1.635, "bond_order": 0.74, "charge": -0.88, "hydrogen_bonds_accepted": 1}]}], "barrier": {"range_over_the_methods_kJ_per_mol": 7.7, "that_range_as_percent_of_ωB97M-V's_barrier": 8, "by_ωB97M-V_it_runs": "from the separate reactants to saddle 3", "its_parts_by_ωB97M-V_kJ_per_mol": {"energy_in_a_vacuum": -22.5, "the_continuum": 44.7, "zero_point_energy": 5.0, "thermal_enthalpy": -5.6, "minus_T_times_entropy": 71.2}, "the_same_rise_by_the_structures'_B3LYP-D4_kJ_per_mol": 98.7}, "rates": [{"celsius": 25, "barrier_by_ωB97M-V_kJ_per_mol": 92.7, "log10_of_the_rate_per_second_with_1_mol_per_L_of_etchant": {"ωB97M-V": -3.5, "PBE0-D3(BJ)": -3.2, "r²SCAN-D4": -2.6, "LC-ωPBE-D3(BJ)": -2.8, "ωB97M-V in C-PCM": -4.0}, "log10_of_the_dilute_rate_constant_from_the_separate_reactants_by_ωB97M-V_L_per_mol_s": -3.5}, {"celsius": 80, "barrier_by_ωB97M-V_kJ_per_mol": 105.2, "log10_of_the_rate_per_second_with_1_mol_per_L_of_etchant": {"ωB97M-V": -2.7, "PBE0-D3(BJ)": -2.5, "r²SCAN-D4": -2.0, "LC-ωPBE-D3(BJ)": -2.1, "ωB97M-V in C-PCM": -3.1}}, {"celsius": 160, "barrier_by_ωB97M-V_kJ_per_mol": 122.9, "log10_of_the_rate_per_second_with_1_mol_per_L_of_etchant": {"ωB97M-V": -1.9, "PBE0-D3(BJ)": -1.7, "r²SCAN-D4": -1.3, "LC-ωPBE-D3(BJ)": -1.4, "ωB97M-V in C-PCM": -2.2}}], "another_path": {"mechanism": "associative: the centre takes a new group, and the bond breaks afterwards", "points": ["the reactants' complex", "saddle 1", "intermediate 1", {"point": "saddle 4", "what": "Between the two ends of its descents, Si2–O12 breaks, H25 moves from O15 to O12 and H32 moves from O16 to O13.", "unstable_mode_per_cm": "150i", "that_mode_mostly_changes": ["Si2–O12"], "free_energy_at_25_C_kJ_per_mol": {"ωB97M-V": 94.1, "PBE0-D3(BJ)": 95.1, "r²SCAN-D4": 93.0, "LC-ωPBE-D3(BJ)": 94.7}, "energy_without_thermal_terms_by_ωB97M-V_kJ_per_mol": 25.1, "centre": "Si2", "centre's_charge": 1.92, "centre's_neighbours": [{"atoms": "Si2–O12", "group": "OH(Si), which leaves", "length_ang": 2.284, "bond_order": 0.21, "charge": -0.87, "hydrogen_bonds_accepted": 0}, {"atoms": "Si2–O1", "group": "OH", "length_ang": 1.627, "bond_order": 0.78, "charge": -0.87, "hydrogen_bonds_accepted": 1, "angle_from_the_leaving_atom": 82}, {"atoms": "Si2–O3", "group": "O(Si)", "length_ang": 1.619, "bond_order": 0.73, "charge": -1.0, "hydrogen_bonds_accepted": 0, "angle_from_the_leaving_atom": 84}, {"atoms": "Si2–O9", "group": "O(Si)", "length_ang": 1.613, "bond_order": 0.74, "charge": -1.0, "hydrogen_bonds_accepted": 0, "angle_from_the_leaving_atom": 84}, {"atoms": "Si2–O16", "group": "OH₂", "length_ang": 1.759, "bond_order": 0.51, "charge": -0.71, "hydrogen_bonds_accepted": 0, "angle_from_the_leaving_atom": 175}], "other_changing_bonds": [{"atoms": "O12–H25", "length_ang": 1.023, "bond_order": 0.65}, {"atoms": "O13–H32", "length_ang": 1.391, "bond_order": 0.27}, {"atoms": "O15–H25", "length_ang": 1.55, "bond_order": 0.18}, {"atoms": "O16–H32", "length_ang": 1.076, "bond_order": 0.56}], "other_imaginary_modes_counted_as_real_per_cm": ["22i"]}, "the products' complex"], "barrier_at_25_C_kJ_per_mol": {"ωB97M-V": 94.1, "PBE0-D3(BJ)": 95.1, "r²SCAN-D4": 93.0, "LC-ωPBE-D3(BJ)": 94.7, "ωB97M-V in C-PCM": 98.2}}, "net_reaction": {"about": "That bond's reaction with the neutral reagent, between separate molecules in the continuum with no explicit water, each at 1 mol/L but for water, which is pure. Against eight measured equilibria, ωB97M-V's net reactions are 28 kJ/mol (109%) too favourable for the four in which HF replaces a borate's OH, and 6 (47%) off on average for the rest.", "smiles": "O + O[Si]12O[SiH2]O[SiH](O[SiH2]O1)O[SiH2]O2 >> O[SiH2]O[SiH]1O[SiH2]O[Si](O)(O)O[SiH2]O1", "free_energy_at_25_C_kJ_per_mol": {"ωB97M-V": 17.4, "PBE0-D3(BJ)": 15.2, "r²SCAN-D4": 13.5, "LC-ωPBE-D3(BJ)": 19.3, "CCSD(T)": 20.2}, "energy_without_thermal_terms_by_ωB97M-V_kJ_per_mol": -15.3}, "other_saddles_or_held_points": {"about": "These are the structures' own B3LYP-D4 energies, with no thermal terms, above the reactants' complex. None is on the paths above.", "list": [{"between": ["the reactants' complex", "intermediate 2"], "is_a_saddle": true, "energy_kJ_per_mol": 91.9, "changing_bonds_ang": ["Si–O 2.47", "O–H 1.49", "O–H 1.05"]}]}, "starts_in_the_search": 9556, "series": ["SiOH with three bridges to a siloxane cage, in which what changes is the cage", "Si(OH)–O at a bridgehead of the cage Si(OSiH₂O)₃SiH with each etchant"], "structures_ang": {"the separate cluster": ["O 3.121 0.729 -0.788", "Si 1.586 0.390 -0.397", "O 1.394 -1.207 -0.616", "Si 0.344 -2.466 -0.473", "O -1.126 -1.880 -0.032", "Si -1.972 -0.577 0.472", "O -1.978 0.540 -0.719", "Si -1.043 1.428 -1.739", "O 0.536 1.197 -1.345", "O -1.230 0.056 1.782", "Si 0.129 0.795 2.339", "O 1.268 0.768 1.154", "H 3.446 1.640 -0.723", "H 0.219 -3.132 -1.781", "H 0.834 -3.377 0.578", "H -3.339 -0.963 0.806", "H -1.264 0.962 -3.120", "H -1.373 2.854 -1.568", "H -0.185 2.198 2.667", "H 0.635 0.046 3.503"], "the reactants' complex": ["O 1.890 -0.158 1.138", "Si 0.784 -0.649 0.086", "O 1.219 -2.103 -0.483", "Si 0.816 -3.552 -1.147", "O -0.429 -3.300 -2.194", "Si -1.503 -2.126 -2.573", "O -0.690 -0.843 -3.176", "Si 0.488 0.250 -2.837", "O 0.612 0.380 -1.186", "O -2.265 -1.665 -1.206", "Si -2.266 -0.985 0.283", "O -0.698 -0.772 0.782", "O -0.855 2.721 -0.234", "O 2.509 2.411 1.716", "O -0.043 2.784 2.187", "O -0.777 0.601 3.308", "H 2.107 0.792 1.314", "H 0.374 -4.472 -0.084", "H 1.978 -4.061 -1.894", "H -2.464 -2.618 -3.555", "H 1.769 -0.231 -3.387", "H 0.093 1.569 -3.352", "H -2.921 0.334 0.212", "H -2.921 -1.894 1.238", "H -0.431 2.762 1.232", "H -0.360 1.984 -0.642", "H -1.791 2.482 -0.327", "H 3.142 2.509 2.446", "H 2.863 2.948 0.987", "H 0.957 2.722 2.070", "H -0.669 -0.057 2.593", "H -0.180 0.315 4.017", "H -0.337 1.921 2.667"], "saddle 1": ["O -0.193 -0.335 -2.000", "Si -0.025 0.206 -0.453", "O -1.326 0.832 0.321", "Si -2.053 0.718 1.788", "O -0.907 0.672 2.966", "Si 0.629 0.272 3.346", "O 1.648 1.343 2.645", "Si 2.239 1.646 1.136", "O 1.452 0.656 0.090", "O 0.951 -1.217 2.754", "Si 0.958 -2.078 1.351", "O -0.058 -1.359 0.266", "O -2.176 -2.785 -0.333", "O 0.018 2.176 -1.344", "O 2.273 2.617 -2.703", "O -2.063 -2.205 -2.711", "H -0.179 0.337 -2.697", "H -2.877 1.922 1.984", "H -2.854 -0.521 1.855", "H 0.806 0.292 4.796", "H 3.670 1.300 1.089", "H 1.994 3.064 0.819", "H 0.413 -3.419 1.623", "H 2.336 -2.129 0.830", "H -2.972 -2.408 0.086", "H -2.211 -2.597 -1.409", "H -0.770 2.476 -1.822", "H 0.809 2.380 -1.917", "H -1.381 -2.242 -0.017", "H 2.688 1.768 -2.925", "H 2.201 3.085 -3.549", "H -1.705 -2.924 -3.257", "H -1.334 -1.543 -2.610"], "intermediate 1": ["O -1.143 1.050 -1.754", "Si -0.072 0.183 -0.784", "O 0.068 -1.072 -1.949", "Si -0.111 -2.682 -2.046", "O 0.933 -3.425 -0.996", "Si 1.906 -3.013 0.249", "O 0.985 -2.514 1.506", "Si -0.334 -1.568 1.790", "O -0.704 -0.758 0.423", "O 2.882 -1.788 -0.213", "Si 2.935 -0.330 -0.975", "O 1.549 0.497 -0.698", "O -2.715 2.320 1.379", "O -0.227 1.726 0.369", "O -2.941 2.690 -1.154", "O 1.614 1.939 2.244", "H -1.377 0.575 -2.567", "H -1.481 -3.104 -1.681", "H 0.235 -3.122 -3.412", "H 2.714 -4.159 0.660", "H -1.483 -2.424 2.142", "H 0.009 -0.635 2.883", "H 4.042 0.447 -0.388", "H 3.134 -0.555 -2.421", "H -2.970 2.639 -0.133", "H -3.271 1.613 1.747", "H -2.789 3.069 1.994", "H -1.092 1.887 0.817", "H 0.488 1.790 1.073", "H -2.692 3.600 -1.404", "H -2.168 2.041 -1.440", "H 2.513 1.897 1.880", "H 1.563 1.189 2.858"], "saddle 2": ["O -0.701 -2.131 0.805", "Si -0.182 -0.891 -0.116", "O 1.371 -0.747 -0.630", "Si 2.413 -0.306 -1.814", "O 2.369 1.342 -1.898", "Si 1.659 2.505 -0.989", "O 0.057 2.519 -1.289", "Si -1.398 1.844 -0.923", "O -1.222 0.230 -0.717", "O 1.891 2.142 0.590", "Si 1.625 0.993 1.729", "O 0.211 0.177 1.361", "O -1.181 -2.125 3.544", "O -0.555 -2.021 -1.596", "O -0.982 -0.883 -3.879", "O -1.608 0.427 2.936", "H -0.752 -2.064 1.784", "H 2.000 -0.851 -3.120", "H 3.764 -0.742 -1.422", "H 2.244 3.805 -1.304", "H -2.305 2.067 -2.061", "H -1.906 2.455 0.322", "H 1.382 1.651 3.023", "H 2.756 0.054 1.766", "H -0.677 0.339 2.087", "H -0.464 -2.240 4.189", "H -1.854 -2.781 3.786", "H -0.738 -1.569 -2.490", "H -1.256 -2.677 -1.448", "H -1.672 -0.201 -3.829", "H -0.189 -0.414 -4.189", "H -2.456 0.594 2.492", "H -1.645 -0.499 3.301"], "intermediate 2": ["O -1.660 -1.915 -0.286", "Si -0.718 -0.596 -0.037", "O -0.098 0.232 -1.314", "Si 0.383 1.698 -1.874", "O 1.813 2.042 -1.127", "Si 2.813 1.213 -0.131", "O 2.149 1.133 1.356", "Si 1.118 0.289 2.320", "O -0.192 -0.164 1.450", "O 2.971 -0.312 -0.708", "Si 2.162 -1.658 -1.166", "O 0.779 -1.801 -0.215", "O 0.721 -3.716 1.432", "O -1.803 2.729 1.415", "O -3.663 0.975 -1.897", "O -2.165 0.497 0.157", "H -2.613 -1.791 -0.159", "H 0.600 1.584 -3.325", "H -0.596 2.744 -1.527", "H 4.115 1.871 -0.072", "H 0.672 1.179 3.404", "H 1.810 -0.912 2.830", "H 1.772 -1.561 -2.579", "H 2.976 -2.845 -0.860", "H 0.857 -3.387 2.336", "H -0.151 -4.145 1.446", "H 0.745 -2.593 0.460", "H -0.987 3.168 1.124", "H -1.692 2.607 2.371", "H -4.205 0.209 -2.147", "H -3.139 1.179 -2.689", "H -2.021 1.367 0.664", "H -2.754 0.680 -0.651"], "saddle 3": ["O -1.993 -2.222 -0.404", "Si -1.123 -0.834 -0.303", "O -0.524 -0.157 -1.681", "Si -0.012 1.279 -2.281", "O 1.222 1.790 -1.292", "Si 2.399 0.947 -0.500", "O 1.933 0.764 1.048", "Si 0.764 0.128 2.019", "O -0.537 -0.277 1.118", "O 2.521 -0.518 -1.213", "Si 1.776 -1.960 -1.443", "O 0.455 -2.045 -0.411", "O 0.507 -3.853 1.383", "O -2.426 2.364 0.969", "O -0.154 3.608 0.549", "O -2.535 0.241 -0.167", "H -2.948 -2.125 -0.271", "H 0.494 1.044 -3.643", "H -1.066 2.306 -2.224", "H 3.670 1.662 -0.566", "H 0.355 1.157 2.990", "H 1.311 -1.074 2.679", "H 1.332 -2.062 -2.840", "H 2.677 -3.052 -1.038", "H 0.644 -3.452 2.257", "H -0.343 -4.319 1.449", "H 0.460 -2.780 0.312", "H -1.535 2.820 0.821", "H -2.508 2.218 1.926", "H 0.373 3.682 1.361", "H 0.414 3.116 -0.075", "H -2.468 1.295 0.400", "H -3.137 0.308 -0.925"], "the products' complex": ["O -0.958 -0.510 3.762", "Si -0.392 -0.460 2.239", "O -1.697 -0.648 1.292", "Si -2.338 -0.763 -0.211", "O -1.124 -1.032 -1.304", "Si 0.157 -2.035 -1.557", "O 0.291 -3.045 -0.283", "Si 0.845 -3.136 1.264", "O 0.684 -1.643 1.939", "O 1.489 -1.116 -1.684", "Si 2.675 -0.208 -1.001", "O 2.034 1.104 -0.230", "O -1.108 2.991 0.967", "O 0.395 0.928 1.885", "O -1.000 1.366 -2.922", "O 0.290 2.758 -1.240", "H -0.352 -0.380 4.506", "H -3.279 -1.896 -0.225", "H -2.968 0.516 -0.581", "H -0.046 -2.798 -2.786", "H 2.277 -3.478 1.269", "H 0.017 -4.121 1.983", "H 3.526 0.319 -2.081", "H 3.404 -1.047 -0.029", "H -1.083 3.861 1.400", "H -0.244 2.214 -1.946", "H -2.050 2.765 0.886", "H -1.057 0.479 -2.514", "H -0.153 1.729 1.679", "H -0.504 1.241 -3.747", "H 1.533 0.985 0.623", "H 1.036 2.154 -0.916", "H -0.304 2.906 -0.436"], "saddle 4": ["O -2.060 -1.125 0.741", "Si -0.949 -0.502 -0.270", "O 0.071 -1.521 -1.008", "Si 1.073 -1.763 -2.293", "O 2.441 -0.896 -2.011", "Si 3.046 0.022 -0.797", "O 2.146 1.377 -0.666", "Si 0.793 2.086 -0.073", "O -0.466 1.034 -0.175", "O 2.947 -0.820 0.598", "Si 1.886 -1.586 1.595", "O 0.423 -0.813 1.529", "O -1.524 1.322 -3.411", "O -2.973 1.010 2.516", "O -0.415 0.704 3.429", "O -2.111 -0.192 -1.554", "H -1.719 -1.608 1.511", "H 1.396 -3.198 -2.348", "H 0.438 -1.267 -3.528", "H 4.434 0.366 -1.087", "H 0.473 3.251 -0.914", "H 1.003 2.449 1.341", "H 1.710 -2.971 1.122", "H 2.403 -1.509 2.973", "H 0.135 -0.210 2.304", "H -1.378 2.230 -3.094", "H -0.680 1.047 -3.809", "H -3.689 0.802 3.136", "H -2.952 0.261 1.890", "H 0.028 1.566 3.396", "H -1.357 0.883 3.176", "H -1.863 0.471 -2.365", "H -2.709 -0.897 -1.858"]}, "run_times": ["search by a learned potential (OrbMol-v2) plus a model of solvation (33 atoms): 698 s on 32 vCPUs (AMD EPYC).", "convergence of saddles, with the descents to their ends, by B3LYP-D4 in C-PCM water, in PySCF, 5 runs (33 atoms): 1,201 to 2,469 s each on 16 vCPUs (AMD EPYC).", "relaxation of the lowest candidates by B3LYP-D4 in C-PCM water, in PySCF, 6 runs (23 to 33 atoms): 378 to 997 s each on 16 vCPUs (AMD EPYC, Intel Xeon).", "vibrations by B3LYP-D4 in C-PCM water, in PySCF, 9 runs (23 to 33 atoms): 431 to 1,814 s each on 32 vCPUs (AMD EPYC, Intel Xeon).", "def2-TZVPD single points in PySCF, in four functionals in SMD water, and in ωB97M-V also in C-PCM and a vacuum, 11 runs (23 to 33 atoms): 454 to 1,662 s each on 8 vCPUs (AMD EPYC, Intel Xeon).", "search by a learned potential (OrbMol-v2) plus a model of solvation, 3 runs (13 to 23 atoms): 231 to 402 s each on 16 vCPUs (AMD EPYC).", "relaxation of the lowest candidates by B3LYP-D4 in C-PCM water, in PySCF (20 atoms): 63 s on 8 vCPUs (Intel Xeon).", "vibrations by B3LYP-D4 in C-PCM water, in PySCF (20 atoms): 506 s on 16 vCPUs (AMD EPYC).", "relaxation of the lowest candidates by B3LYP-D4 in C-PCM water, in PySCF, 2 runs (3 to 13 atoms): 17 to 107 s each on 4 vCPUs (AMD EPYC).", "vibrations by B3LYP-D4 in C-PCM water, in PySCF, 2 runs (3 to 13 atoms): 7 to 149 s each on 4 vCPUs (AMD EPYC, Intel Xeon).", "search by a learned potential (OrbMol-v2) plus a model of solvation (3 atoms): 10 s on 4 vCPUs (AMD EPYC).", "def2-TZVPD single points in PySCF, in four functionals in SMD water, and in ωB97M-V also in C-PCM and a vacuum, 3 runs (3 to 20 atoms): 18 to 708 s each on 4 vCPUs (AMD EPYC, Intel Xeon)."]}